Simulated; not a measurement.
{"formula": "ZrSi2", "space_group": "Cmcm", "property": "relaxed structure and ground state", "method": {"name": "r²SCAN-L", "program": "VASP 6.6.1", "in_general": "The crystal is relaxed with density functional theory in VASP, a plane-wave PAW code, using r²SCAN-L, a meta-GGA functional that takes the density's Laplacian in place of the orbitals' kinetic energy, with spin. DFT starts from a learned potential's guess (PET-MAD or PET-OMat) where that lies near the starting structure, and from the starting structure too where the guess goes far. A few collinear magnetic orders are tried wherever a moment survives, and the relaxation keeps the starting symmetry unless such an order lowers it. All this is at 0 K, for perfectly ordered crystals, without zero-point energy, spin–orbit coupling, a Hubbard U or long-range dispersion forces. VASP gives the energies, forces and stresses, and our own optimiser moves the atoms and the cell, with the stress corrected for the finite cutoff. With moments it converges badly in VASP at these settings. In our tests on 16 small magnets a tenth of its runs failed, and only four crystals had a result after four or more hours on 16 CPUs. Four elements that it doesn't take here converged in it to energies that seem too low by over 0.1 eV per atom, and a compound could do the same.", "caveats": ["In our tests this functional took one or more elements, which it isn't run on, to energies that seem too low by over 0.1 eV per atom. A compound could do the same."]}, "structure": {"cell": {"a": 3.685, "b": 14.955, "c": 3.659}, "sites": [["Zr", "4c", 0, 0.1067, 0.25], ["Si", "4c", 0, 0.449, 0.25], ["Si", "4c", 0, 0.7496, 0.25]], "relaxed_in": "r²SCAN-L", "starting_structure": "a measured one from the Crystallography Open Database", "before_relaxation": {"space_group": "Cmcm", "cell": {"a": 3.706, "b": 14.735, "c": 3.672}, "sites": [["Zr", "4c", 0, 0.1054, 0.25], ["Si", "4c", 0, 0.4478, 0.25], ["Si", "4c", 0, 0.7504, 0.25]]}}, "values": {"volume_Å3_per_atom": 16.8, "density_g_per_cm3": 4.86, "formation_energy_eV_per_atom": -0.579, "band_gap_eV": 0.0, "magnetic_order": "none"}, "measured": ["Measured at an unlisted temperature: a = 3.706 Å, b = 14.735 Å and c = 3.672 Å (Zatorska et al., Journal of Alloys and Compounds 346, 154, 2002; COD 1532424). The relaxed volume is 0.6% larger. In the measured cell, the relaxed fractional coordinates put every atom within 0.02 Å of its measured place."], "notes_on_the_results": {"notes": ["Relaxed ZrSi₂: space group Cmcm, 6 atoms in the primitive cell, 16.80 Å³ per atom, 4.86 g/cm³", "Neighbours: Zr has 10 Si (4 at 2.73, 4 at 2.82 and 2 at 2.99 Å). Si1 has 2 Si at 2.38 Å (100° apart) and 6 Zr (4 at 2.73 and 2 at 2.99 Å). Si2 has 4 Si at 2.60 Å and 4 Zr at 2.82 Å. The shortest Zr–Zr distance is 3.66 Å.", "Formation energy: −0.579 eV per atom, from hcp Zr (space group P6_3/mmc) and Si (space group Fd-3m).", "Magnetism: no moments. No lower state came from starting with parallel spins.", "Band gap (r²SCAN-L): none, so it is a metal. Its electrons could fill whole bands, but these overlap the next by at least 0.96 eV. The density of states at the Fermi level, averaged over about 0.1 eV, is 0.25 per eV per atom."]}, "run_times": {"this_calculation": ["VASP, r²SCAN-L single point, 4 runs (6 atoms): from 73 s (280 k-points, light settings) to 3.7 min (280 k-points, spin-polarised, light settings) on 4 vCPUs (AMD EPYC), summing to 9.7 min.", "The learned potential PET-OMat, finite-difference Hessian to precondition DFT's relaxation, 2 runs (6 atoms): 9 to 10 s each on 4 vCPUs.", "VASP, r²SCAN-L relaxation, 2 runs (6 atoms): 3.5 min (216 k-points, 4 steps) and 4.8 min (448 k-points, 3 steps) on 16 vCPUs (AMD EPYC).", "VASP, r²SCAN-L single point with band energies (6 atoms, 448 k-points, bands at 214 k-points): 1.9 min on 16 vCPUs (AMD EPYC).", "Together these used 3.4 vCPU-hours."]}}